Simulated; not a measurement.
{"formula": "Na2Tl2IrO6", "space_group": "C2/m", "property": "magnetic ordering temperature, exchange couplings and magnons", "method": {"name": "r²SCAN linear response, with a classical Monte Carlo", "program": "The DFT code and UppASD 6.0.2"}, "notes": ["These values belong to the calculated collinear order, which may well not be the real one, and another order would have others.", "The spins are turned slightly, with all the electrons free to relax, and the energy is mapped on E = −Σ J e·e over pairs of unit vectors, so a positive J favours parallel spins.", "The Curie–Weiss temperature is much rougher than an ordering temperature, and can have the wrong sign where couplings compete.", "A coupling's neighbours are the number of such pairs that an atom of its first site has, on average.", "The values leave out spin–orbit coupling.", "The remaining notes are on the crystal's structure and ground state.", "Without a U, r²SCAN can turn an insulating oxide or halide with moments into a metal.", "The magnetic orders were compared without spin–orbit coupling, which is strong on Ir, and can change which is lowest.", "r²SCAN can give a metal moments that are too large, or that the real one lacks, and can choose the wrong order."], "caution": "Some of these results are doubtful; see the notes after them.", "structure": {"cell": {"a": 5.891, "b": 9.843, "c": 5.689, "beta": 108.83}, "sites": [["Na", "4g", 0, 0.1608, 0], ["Tl", "4h", 0, 0.3373, 0.5], ["Ir", "2c", 0, 0, 0.5], ["O", "4i", 0.2174, 0, 0.2988], ["O", "8j", 0.2029, 0.1468, 0.702]], "relaxed_in": "r²SCAN", "starting_structure": "a calculated one from the Alexandria database"}, "values": {"curie_temperature_K": 235, "mean_field_temperature_K": 462, "curie_weiss_temperature_K": 462, "model_keeps_the_order": true, "magnon_bandwidth_meV": 368, "mean_spins_with_what_they_induce_μB": {"Ir": 1.0}, "chief_couplings": [{"pair": "Ir–Ir", "distance_Å": 5.69, "neighbours": 2, "J_meV": 0.18}, {"pair": "Ir–Ir", "distance_Å": 5.74, "neighbours": 4, "J_meV": 21.8}, {"pair": "Ir–Ir", "distance_Å": 5.89, "neighbours": 2, "J_meV": 12.8}, {"pair": "Ir–Ir", "distance_Å": 11.47, "neighbours": 4, "J_meV": 1.7}, {"pair": "Ir–Ir", "distance_Å": 11.78, "neighbours": 2, "J_meV": 1.5}]}, "ground_state": {"method": "r²SCAN", "program": "dft", "energy_above_hull_meV_per_atom": 37, "magnetic_order": "ferromagnetic", "kind_of_order_is_decided_in_this_method": false}, "notes_on_the_results": {"notes": ["An oxide or a halide without a gap is often a false metal, whose couplings can be far from the real crystal's.", "In this calculation it is a metal.", "All of one atom's couplings add up to: Ir +119 meV. The model fades them out between 12 and 24 Å, and each sum is of the faded ones, though the chief couplings are given whole.", "This order isn't quite stable in the model, but cooling it in UppASD finds nothing that is lower by a thousandth of its energy.", "In one direction its order has next to no stiffness, since its layers or chains are hardly coupled or since couplings cancel, and a lone layer or chain of such spins never quite orders. So the Monte Carlo's figure is only an estimate: the temperature at which the order spreads across the finite sample that was simulated, or across one of its layers. Whether and where the real crystal orders would depend on its anisotropy and on quantum fluctuations, which are left out.", "The magnons are from linear spin-wave theory without anisotropy, and some spins twist almost freely, at least in one direction, so no stiffness is given for the long waves. The higher magnons would be broadened by the electrons' spin flips. The model holds these small moments at a fixed size, so its magnons may be far off.", "The response is on a k-mesh of 600 points, with a smearing of 0.1 eV.", "Moments this small change their size as they turn, which the model leaves out, so the temperatures may be wrong by a factor of two or more.", "A metal's distant couplings converge slowly. In our test on 142 metals of up to 16 atoms, by the force theorem, a k-mesh 1.5 times as fine, with the couplings faded out by 36 Å, changed the mean-field temperature by a median 1%. It changed those stiffnesses and magnon speeds that we would give as values by a median 3%, and one in ten by over 14%, and it reversed the order's stability against small turns in 9 of the metals.", "The remaining notes are on the crystal's structure and ground state.", "The magnetic order is undecided, since the lowest states are too close to rank with confidence."]}, "run_times": {"this_property": ["r²SCAN single point (11 atoms, 96 k-points, spin-polarised, light settings): 19 s on 4 vCPUs (Intel Xeon).", "r²SCAN single point with exchange couplings (11 atoms, 600 k-points, spin-polarised): 3.6 min on 8 vCPUs (Intel Xeon).", "UppASD, classical Heisenberg Monte Carlo temperature scan with the model's ground state and spin waves (1 spin and 186 couplings per cell, supercells of some thousands of spins): 3.3 min on 2 vCPUs (AMD EPYC).", "Together these used 36 vCPU-minutes."]}}